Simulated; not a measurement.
{"formula": "TaFeRuAl", "space_group": "F-43m", "property": "second-order optical susceptibility", "method": {"name": "r²SCAN perturbation theory to third order, for the electrons at low frequency with the ions held", "program": "The DFT code, with our own scripts for the figures over directions", "known_error": "The error of these figures isn't known, since our tests against measurement counted no such run."}, "notes": ["The response has local fields but no excitons, and keeps r²SCAN's own gap, which is about 0.5 eV on its k-mesh, though a mesh can miss the band edges.", "A direction in square brackets is a lattice vector's.", "The values leave out spin–orbit coupling.", "The remaining notes are on the crystal's structure and ground state.", "r²SCAN puts the magnetic metals Cr, Fe and Co too low in energy beside many of their compounds, so one that has been made can seem unstable, most of all where that element is among its competing phases.", "In an intermetallic compound, boride, carbide or silicide of a transition metal, the gap in r²SCAN can be too wide as well as too narrow."], "caution": "Some of these results are doubtful; see the notes after them.", "values": {"powder_d_pm_per_V": null, "largest_d_with_pump_and_harmonic_polarised_alike_pm_per_V": null}, "structure": {"cell": {"a": 6.023}, "sites": [["Ta", "4a", 0, 0, 0], ["Fe", "4c", 0.25, 0.25, 0.25], ["Ru", "4d", 0.75, 0.75, 0.75], ["Al", "4b", 0.5, 0.5, 0.5]], "relaxed_in": "r²SCAN", "starting_structure": "a calculated one from the Open Quantum Materials Database"}, "ground_state": {"method": "r²SCAN", "program": "dft", "energy_above_hull_meV_per_atom": 31, "magnetic_order": "none"}, "notes_on_the_results": {"notes": ["This run failed a check, so its figures are only in these notes, as calculated, and aren't given as values. In r²SCAN the least direct gap is only 0.68 eV, under our limit of 0.7 eV, below which a response of third order depends strongly on the gap, and may not be converged.", "d = χ⁽²⁾/2 in pm/V, with x, y and z along a, b and c: d₁₄ = +1.26, and symmetry gives the rest.", "Kurtz and Perry's root mean square over orientations, as for a powder, is 1.07 pm/V. With the pump and its harmonic polarised alike, d reaches 1.46 pm/V, along [111].", "The electrons' refractive index at low frequency is 5.284. Miller's ratio, the powder's d over the cube of the mean susceptibility of 26.9, is 0.000 pm/V. The run bounds its own numerical error at 0.01 pm/V in an entry of d."]}, "run_times": {"this_property": ["r²SCAN DFPT Raman tensors and χ⁽²⁾ with their ground state (4 atoms, 6×6×6 k-mesh, 13×13×13 k-mesh for the density and further k-points of its own for the field's response): 1.8 min on 16 vCPUs (AMD EPYC)."]}}